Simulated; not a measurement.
{"series": "Mg–N pairs in conductors", "what_changes": "the host", "about": "These values are gathered from the members' own records, and the series may have further members that aren't given here. A pair of members is compared in the methods that have both. The methods disagree on it if two put it in opposite orders, each by more than any stated margin, and it's otherwise too close to tell if one is within that margin. Signs are counted likewise. A percentage is null where the mean size is within the margin. Agreement between methods doesn't show that they're right.", "quantities": [{"quantity": "the greatest binding energy among the forms calculated, positive where the two attract, in eV", "methods_and_checks": ["Plane-wave PAW DFT in VASP 6.6.1, at 0 K and with no zero-point energy, in one periodic supercell of the ideal crystal. The learned potential PET-MAD proposed starts, and r²SCAN relaxed them. PBEsol and RPBE are single points on those structures, scaled to each one's own volume, and might themselves prefer others. All three share r²SCAN's corrections for a denser k-mesh and for elastic images. Against five measured pairs of substitutional metals in Cu and Ag, r²SCAN's mean error is 0.03 eV (29%), and it missed our mark on their differences, so close members may be out of order. It binds six measured pairs with interstitial guests in Nb and Ta 8 to 80% too weakly, which met our mark for two interstitials, and missed it for an interstitial with a substitutional guest. Compounds haven't been checked. In three tests in Al and Cu, a larger cell moved r²SCAN's values by 0.001 to 0.08 eV (2 to 60%)."], "members": [{"member": "Cu, with Mg (in place of Cu) and N (between the sites)", "note": "r²SCAN's are 2.00 Å apart.", "r²SCAN": 0.394, "PBEsol": 0.339, "RPBE": 0.367}, {"member": "Mo, with Mg (in place of Mo) and N (between the sites)", "note": "r²SCAN's are 1.91 Å apart. Its own record lists doubts.", "r²SCAN": 0.715, "PBEsol": 0.603, "RPBE": 0.55}], "agreement": {"margin": 0.02, "all methods": {"on_each_member's_sign": {"agree": 2, "disagree": 0}, "on_each_pair's_order": {"agree": 1, "disagree": 0}}, "PBEsol against r²SCAN": {"on_each_member's_sign": {"agree": 2, "disagree": 0}, "on_each_pair's_order": {"agree": 1, "disagree": 0}, "mean_difference": -0.0835, "mean_absolute_difference_as_percent_of_the_mean_size": 15.1, "mean_absolute_difference_in_changes_between_members_as_percent_of_their_mean_size": 17.8}, "RPBE against r²SCAN": {"on_each_member's_sign": {"agree": 2, "disagree": 0}, "on_each_pair's_order": {"agree": 1, "disagree": 0}, "mean_difference": -0.096, "mean_absolute_difference_as_percent_of_the_mean_size": 17.3, "mean_absolute_difference_in_changes_between_members_as_percent_of_their_mean_size": 43.0}}}, {"quantity": "the binding energy of the closest form calculated (r²SCAN's lowest of any within 0.15 Å of the least distance), positive where the two attract, in eV", "methods_and_checks": ["Plane-wave PAW DFT in VASP 6.6.1, at 0 K and with no zero-point energy, in one periodic supercell of the ideal crystal. The learned potential PET-MAD proposed starts, and r²SCAN relaxed them. PBEsol and RPBE are single points on those structures, scaled to each one's own volume, and might themselves prefer others. All three share r²SCAN's corrections for a denser k-mesh and for elastic images. Against five measured pairs of substitutional metals in Cu and Ag, r²SCAN's mean error is 0.03 eV (29%), and it missed our mark on their differences, so close members may be out of order. It binds six measured pairs with interstitial guests in Nb and Ta 8 to 80% too weakly, which met our mark for two interstitials, and missed it for an interstitial with a substitutional guest. Compounds haven't been checked. In three tests in Al and Cu, a larger cell moved r²SCAN's values by 0.001 to 0.08 eV (2 to 60%)."], "members": [{"member": "Cu, with Mg (in place of Cu) and N (between the sites)", "note": "r²SCAN's are 2.00 Å apart.", "r²SCAN": 0.394, "PBEsol": 0.339, "RPBE": 0.367}, {"member": "Mo, with Mg (in place of Mo) and N (between the sites)", "note": "r²SCAN's are 1.91 Å apart. Its own record lists doubts.", "r²SCAN": 0.715, "PBEsol": 0.603, "RPBE": 0.55}], "agreement": {"margin": 0.02, "all methods": {"on_each_member's_sign": {"agree": 2, "disagree": 0}, "on_each_pair's_order": {"agree": 1, "disagree": 0}}, "PBEsol against r²SCAN": {"on_each_member's_sign": {"agree": 2, "disagree": 0}, "on_each_pair's_order": {"agree": 1, "disagree": 0}, "mean_difference": -0.0835, "mean_absolute_difference_as_percent_of_the_mean_size": 15.1, "mean_absolute_difference_in_changes_between_members_as_percent_of_their_mean_size": 17.8}, "RPBE against r²SCAN": {"on_each_member's_sign": {"agree": 2, "disagree": 0}, "on_each_pair's_order": {"agree": 1, "disagree": 0}, "mean_difference": -0.096, "mean_absolute_difference_as_percent_of_the_mean_size": 17.3, "mean_absolute_difference_in_changes_between_members_as_percent_of_their_mean_size": 43.0}}}]}